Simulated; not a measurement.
{"formula": "Sr2ZnSi2O7", "space_group": "P-42_1m", "property": "relaxed structure and formation energy", "method": {"name": "r²SCAN", "program": "dft", "known_error": "On oxides and halides in our tests, it missed measured formation enthalpies by 0.07 eV per atom and volumes by 1% on average. Its competing phases and elements may have used one too. Put on one zero, their energies agreed within 0.13 meV per atom in nine of ten, but about one magnetic run in fifty ended in another state."}, "notes": ["A learned potential took the relaxation's first steps, and DFT finished it. No distortion of lower symmetry was looked for, except any that an order of spins or orbitals brings, so the crystal may be unstable against one.", "The hull is built from a list of measured and predicted phases of these elements, in the same method. Most of those were relaxed by a learned potential and then loosely by DFT, which in a few left the potential's cell as it was.", "A label such as O1 counts that element's sites, in the structure's order.", "The formation energy is relative to fcc Sr (ferromagnetic in r²SCAN, unlike the real metal; the moments lower that metal by about 8 meV per Sr atom), hcp Zn, diamond Si and O₂ molecules.", "Our list of phases has no other structure of this formula, so none was compared.", "The gap in r²SCAN is typically 20 to 30% too narrow, by our tests."], "structure": {"cell": {"a": 8.002, "c": 5.169}, "sites": [["Sr", "4e", 0.1655, 0.6655, 0.4931], ["Zn", "2a", 0, 0, 0], ["Si", "4e", 0.3613, 0.8613, 0.0529], ["O", "2c", 0, 0.5, 0.8393], ["O", "4e", 0.3603, 0.8603, 0.7432], ["O", "8f", 0.0799, 0.1903, 0.8012]], "relaxed_in": "r²SCAN", "before_relaxation": {"source": "a calculated one from the Materials Project", "space_group": "P-42_1m", "cell": {"a": 8.098, "c": 5.24}, "sites": [["Sr", "4e", 0.1662, 0.6662, 0.493], ["Zn", "2a", 0, 0, 0], ["Si", "4e", 0.3615, 0.8615, 0.0506], ["O", "2c", 0, 0.5, 0.8416], ["O", "4e", 0.3597, 0.8597, 0.7418], ["O", "8f", 0.0798, 0.1911, 0.8021]]}}, "values": {"formation_energy_eV_per_atom": -3.021, "energy_above_hull_meV_per_atom": 0, "cohesive_energy_eV_per_atom": 5.88, "band_gap_eV": 4.59, "gap_is_direct": false, "least_direct_gap_eV": 4.94, "density_g_per_cm3": 4.1, "volume_Å3_per_atom": 13.79, "magnetic_order": "none", "dimensions_of_bonding": 3, "is_polar": false, "nearest_neighbours_Å": {"Si–O": 1.6, "Zn–O": 1.95, "Sr–O": 2.55}, "neighbours": {"Sr": "8 O at 2.55 to 2.78 Å", "Zn": "4 O at 1.95 Å [ZnO₄ tetrahedron, angles 106 to 116°]", "Si": "4 O (1 at 1.60, 2 at 1.63 and 1 at 1.67 Å) [SiO₄ tetrahedron, angles 102 to 117°]", "O1": "2 Si at 1.67 Å (141° apart) and 2 Sr at 2.59 Å", "O2": "1 Si at 1.60 Å and 3 Sr (1 at 2.56 and 2 at 2.74 Å)", "O3": "1 Si at 1.63 Å, 1 Zn at 1.95 Å (Si–O–Zn 120°) and 2 Sr at 2.55 and 2.78 Å"}, "shortest_distances_of_other_pairs_Å": {"Zn–Si": 3.11, "Si–Si": 3.14, "Sr–Si": 3.18, "Sr–Sr": 3.75, "Sr–Zn": 3.93}, "lowest_mixture_of_other_formulas": [{"formula": "SrSiO3", "space_group": "C2/c", "share_of_atoms": 0.833, "formation_energy_eV_per_atom": -3.271, "structure_is_from": "the Materials Project"}, {"formula": "ZnO", "space_group": "P6_3mc", "share_of_atoms": 0.167, "formation_energy_eV_per_atom": -1.636, "structure_is_from": "the Materials Project"}], "energy_above_that_mixture_meV_per_atom": -22}, "measured": ["The measured static permittivity is 8.5, by microwave measurement, on a polycrystal (Joseph et al., International Journal of Applied Ceramic Technology, 2011)."], "notes_on_the_results": {"notes": ["Through its 8 O, Sr shares a face with 1 Sr, edges with 4 Sr and 3 Si, and corners with 4 Zn and 3 Si. Through its 4 O, Zn shares corners with 8 Sr and 4 Si. Through its 4 O, Si shares edges with 3 Sr, and corners with 3 Sr, 2 Zn and 1 Si (Si–O–Si 141°).", "The relaxed crystal is itself among the listed phases, one from the Materials Project, and the Materials Project or the COD lists a sample in its space group.", "No moments survive from a start with parallel spins.", "The band gap is indirect, from Z to Γ. The least direct gap lies at Γ."]}, "run_times": {"relaxation_and_ground_state": ["r²SCAN single point, 2 runs (24 atoms): 16 s (24 k-points, spin-polarised) and 22 s (175 k-points) on 4 vCPUs (Intel Xeon 6975P-C).", "r²SCAN relaxation (24 atoms, 24 k-points, 4 steps): 16 s on 4 vCPUs (Intel Xeon 6975P-C).", "r²SCAN single point with band energies, 2 runs (24 atoms, 24 k-points): 11 s (bands at 13 k-points) and 42 s (bands at 39 k-points) on 4 vCPUs.", "Together these used 7.1 vCPU-minutes."]}}